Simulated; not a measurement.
{"formula": "SrCaAgBi", "space_group": "F-43m", "property": "band gap", "method": {"name": "HSE06, without phonons or spin–orbit coupling, but for the values that name the coupling", "program": "dft", "known_error": "In our tests on 80 compounds of Cu or Ag, HSE06 missed the measured gap by 0.35 eV on average, and was usually too narrow."}, "notes": ["HSE06's band edges were sought on its k-mesh, at points where the ground state's bands lie at or near their edges, and where its own levels pointed to a narrower gap. So a place that symmetry doesn't fix is usually taken from those bands, and is only rough.", "The change that spin–orbit coupling makes to the gap is from HSE06 made self-consistent with it.", "Coordinates of k are in the reciprocal axes of the conventional cell.", "The remaining notes are on the crystal's structure and ground state.", "The ground state's two gaps alone don't show whether spin–orbit coupling has inverted the bands."], "caution": "Some of these results are doubtful; see the notes after them.", "values": {"band_gap_eV": 0.15, "gap_type": "indirect, but nearly direct", "valence_top_at": "near k = (0.52, 0.51, 0.44)", "conduction_bottom_at": "near k = (0.55, 0.51, 0.44)", "least_direct_gap_eV": 0.17, "least_direct_gap_at": "near k = (0.53, 0.51, 0.44)", "band_gap_with_spin_orbit_eV": 0.0}, "structure": {"cell": {"a": 7.789}, "sites": [["Sr", "4a", 0, 0, 0], ["Ca", "4b", 0.5, 0.5, 0.5], ["Ag", "4c", 0.25, 0.25, 0.25], ["Bi", "4d", 0.75, 0.75, 0.75]], "relaxed_in": "r²SCAN+rVV10", "starting_structure": "a calculated one from the Alexandria database"}, "ground_state": {"method": "r²SCAN+rVV10", "program": "dft", "energy_above_hull_meV_per_atom": 102, "band_gap_eV": 0.09, "band_gap_with_spin_orbit_eV": 0.05, "magnetic_order": "none"}, "notes_on_the_results": {"notes": ["At their nearest, the two edges' k-points lie 0.02 Å⁻¹ apart.", "With the coupling, any gap is under 0.05 eV."]}, "run_times": {"this_property": ["HSE06 single point with band energies, 5 runs (4 atoms, 5×5×5 k-mesh): from 25 s (bands at 15 k-points) to 38 s (bands at 4 k-points) on 16 vCPUs, summing to 2.4 min.", "HSE06+SOC single point with band energies (4 atoms, 5×5×5 k-mesh, bands at 3 k-points): 2.0 min on 16 vCPUs (AMD EPYC).", "Together these used 71 vCPU-minutes."]}}